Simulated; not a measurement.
{"formula": "AgMnAuO4", "space_group": "Imma", "property": "band gap", "method": {"name": "HSE06, without phonons or spin–orbit coupling, but for the values that name the coupling", "program": "dft", "known_error": "In our tests on 44 magnetic insulators of 3d metals, HSE06 missed the measured gap, mostly an edge of absorption, by 0.7 eV on average, and was usually too wide."}, "notes": ["HSE06's band edges were sought on its k-mesh, at points where the ground state's bands lie at or near their edges, and where its own levels pointed to a narrower gap. So a place that symmetry doesn't fix is usually taken from those bands, and is only rough.", "HSE06 can hold up moments and open a false gap in a compound that is really a metal, as many with one d electron or a mixed valence are.", "That is with the moments along c, and is only an estimate, since a magnet's band edges may be other states in the two methods.", "Coordinates of k are in the reciprocal axes of the conventional cell.", "The remaining notes are on the crystal's structure and ground state.", "A non-collinear magnetic order, of which none was calculated, may be lower.", "r²SCAN+U can choose the wrong magnetic order, or give one to a crystal that really has none."], "values": {"band_gap_eV": 1.32, "gap_type": "indirect", "valence_top_at": "near k = (0.16, 0, 0)", "conduction_bottom_at": "zone-boundary point k = (0.5, 0, 0.5)", "least_direct_gap_eV": 1.39, "least_direct_gap_at": "near k = (0.26, 0, 0.12)", "band_gap_with_spin_orbit_eV": 1.34, "sizes_of_the_largest_moments_within_atomic_spheres_μB": {"Mn": 2.6}}, "structure": {"cell": {"a": 5.666, "b": 6.003, "c": 10.383}, "sites": [["Ag", "4e", 0, 0.25, 0.6152], ["Mn", "4c", 0.25, 0.25, 0.25], ["Au", "4a", 0, 0, 0], ["O", "8h", 0, 0.0458, 0.2612], ["O", "8i", 0.2227, 0.25, 0.058]], "relaxed_in": "r²SCAN+U (U = 1.7 eV on Mn)", "starting_structure": "a calculated one from the Alexandria database"}, "ground_state": {"method": "r²SCAN+U", "program": "dft", "energy_above_hull_meV_per_atom": 112, "band_gap_eV": 0.48, "band_gap_with_spin_orbit_eV": 0.5, "magnetic_order": "antiferromagnetic"}, "notes_on_the_results": {"notes": ["The gap with spin–orbit coupling is HSE06's, plus the 0.02 eV that the coupling adds to the gap in r²SCAN+U on this structure."]}, "run_times": {"this_property": ["HSE06 single point with band energies (14 atoms, 48 k-points, bands at 4 k-points, spin-polarised): 25 s on 16 vCPUs (AMD EPYC)."]}}